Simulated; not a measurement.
{"material": "amorphous Ti₆₂Si₂₀Zn₁₈ oxide", "family": "optical oxide films and glasses", "design": {"base": "Ti", "second": "Zn", "second_percent": 18, "third": "Si", "third_percent": 20, "fourth": null, "fourth_percent": 0}, "nominal_atomic_percent": {"O": 64.54, "Si": 7.09, "Ti": 21.99, "Zn": 6.38}, "method": "One cell of this glass, which learned potentials quenched from the melt and DFT then relaxed. One cell's values scatter about the glass's. Springs kept the hot anions from pairing. So fast a quench leaves more disorder than a real glass has, and the composition may really crystallise or unmix. VASP then calculated the cells in r²SCAN+rVV10 at one k-point, without spin. A cell counts as relaxed if no force is over 0.15 eV/Å. A learned potential proposes how the ions follow a strain or a field, and directions in which it slides are pinned. That can leave one cell's modulus a fifth too high. The moduli are Voigt's averages, an upper bound. Neighbours are counted within 1.32 times the cation's usual distance to its three nearest anions, and their means are over the cations. The mean bond length averages each kind of bond's median. The formation energy is from the elements' crystals and molecules, whose runs had their own cutoff and k-meshes, with no correction. The electrons' responses are plain r²SCAN's. The spectrum is of independent electrons on a finer mesh, with the empty bands raised by HSE06's shift. Tauc's line is fitted where α is 30,000 to 200,000 per cm, and no gap is given where it ends well below the cells' lowest transitions. The index is at 633 nm, from ε∞ in a finite field, with that spectrum's dispersion.", "check_against_measurements": {"summary": "Against measurements on dense films and bulk glasses of oxides and oxynitrides, this method's mean error, and its root-mean-square error in a change, were: density 1% low and 5% (45 cases); Young's modulus 18% low and 21% (29 cases); index 1% high and 3% (34 cases); dielectric constant κ 3% low and 37% (76 cases); Tauc gap 13% low and 23% (31 cases, and 1 with no value). Over amorphous materials of all sorts, they were 1% high and 2% for 50 bond lengths, and 1% high and 13% for 53 coordination numbers. No formation energy or thermal conductivity was compared.", "properties": {"density": {"bar": "met", "least_change_taken_as_resolved": "12%"}, "Young's modulus": {"bar": "missed, with an error in a change of 21% (23% among films), against a bar of 11% and 64% for predicting no change", "least_change_taken_as_resolved": "26%"}, "refractive index": {"bar": "missed, with an error in a change of 4.1% among films, against a bar of 3.5% and 19% for predicting no change", "least_change_taken_as_resolved": "7%"}, "dielectric constant κ": {"bar": "missed, with an error in a change of 37% (45% among films), against a bar of 15% and 90% for predicting no change", "least_change_taken_as_resolved": "57%"}, "Tauc gap": {"bar": "missed, with an error in a change of 23%, against a bar of 9% and 39% for predicting no change", "least_change_taken_as_resolved": "26%"}, "mean bond length": {"bar": "missed, with an error in a change of 2.7% among films, against a bar of 2% and 22% for predicting no change", "least_change_taken_as_resolved": "4%"}, "mean coordination number": {"bar": "missed, with an error in a change of 13% (15% among films), against a bar of 10% and 69% for predicting no change", "least_change_taken_as_resolved": "17%"}}}, "atoms_in_the_cell": {"O": 64, "Si": 7, "Ti": 22, "Zn": 6}, "density_g_per_cm3": 3.735, "youngs_modulus_gpa": 102.722, "mean_coordination": 5.0, "mean_bond_length_angstrom": 1.895, "formation_energy_ev_per_atom": -2.98, "bulk_modulus_gpa": 80.201, "shear_modulus_gpa": 39.922, "failures": [], "structure_from_the_learned_potential": {"cubic_cell_side_angstrom": 10.673, "positions_angstrom": {"O": [[3.094, 3.901, 5.585], [1.348, 9.02, 4.76], [2.209, 10.643, 2.652], [1.669, 2.348, 4.016], [8.241, 10.084, 7.268], [3.759, 0.718, 4.951], [9.295, 2.21, 1.66], [8.475, 9.273, 4.805], [2.143, 3.809, 0.674], [10.16, 8.391, 6.855], [4.841, 6.932, 2.117], [5.472, 5.571, 4.404], [7.632, 6.715, 5.732], [0.776, 5.866, 9.102], [7.22, 4.325, 6.298], [8.395, 4.358, 4.139], [1.873, 7.525, 7.286], [9.182, 6.465, 10.033], [9.484, 5.333, 7.477], [10.205, 6.473, 5.13], [6.455, 0.157, 5.083], [8.131, 3.713, 9.07], [8.558, 8.264, 0.977], [4.663, 8.538, 8.746], [6.349, 1.796, 0.935], [6.812, 9.524, 10.088], [4.637, 8.074, 4.314], [8.68, 5.671, 1.801], [7.269, 1.759, 6.842], [4.51, 6.238, 6.767], [0.613, 8.854, 0.981], [0.449, 4.311, 2.935], [10.094, 10.443, 2.853], [1.784, 10.398, 7.398], [2.81, 4.976, 2.845], [2.118, 6.229, 4.898], [2.323, 7.821, 2.693], [6.981, 7.906, 3.042], [5.189, 9.668, 2.052], [7.775, 10.585, 2.143], [10.09, 7.867, 2.933], [6.319, 6.36, 10.585], [4.184, 2.342, 2.268], [4.834, 0.145, 7.539], [2.362, 9.677, 9.916], [6.38, 3.998, 2.428], [8.711, 1.568, 4.116], [5.594, 2.658, 4.719], [0.52, 0.766, 0.084], [5.61, 4.751, 8.559], [6.182, 8.599, 6.484], [2.315, 1.673, 9.18], [2.736, 4.158, 8.233], [10.178, 0.515, 5.867], [0.068, 3.91, 5.542], [4.636, 0.369, 10.253], [0.872, 5.987, 1.021], [5.033, 2.769, 7.269], [5.003, 4.05, 0.325], [10.424, 1.306, 8.368], [3.655, 5.974, 9.856], [10.53, 9.344, 9.227], [7.605, 7.847, 8.338], [0.314, 3.451, 9.644]], "Si": [[5.413, 8.295, 2.846], [0.832, 9.865, 10.428], [5.161, 5.311, 10.006], [1.543, 4.746, 1.829], [8.961, 0.979, 2.586], [5.45, 3.015, 1.489], [0.713, 1.862, 9.542]], "Ti": [[1.022, 9.27, 2.775], [6.53, 4.091, 4.373], [5.723, 7.006, 5.641], [3.365, 6.677, 3.415], [10.61, 10.421, 7.455], [1.597, 4.346, 4.626], [3.053, 1.414, 3.358], [6.858, 3.4, 7.762], [2.011, 4.797, 9.762], [3.347, 0.195, 8.958], [9.615, 4.8, 9.123], [9.866, 6.893, 1.278], [8.585, 8.967, 2.928], [8.132, 0.512, 5.724], [7.63, 7.665, 10.092], [4.038, 4.318, 7.062], [5.363, 1.261, 5.966], [0.962, 7.515, 5.728], [9.107, 5.199, 5.645], [6.024, 9.401, 8.188], [6.01, 10.671, 0.702], [8.314, 8.346, 6.447]], "Zn": [[0.25, 7.583, 8.566], [3.467, 7.178, 8.232], [2.525, 10.205, 5.694], [10.548, 2.078, 4.835], [6.681, 5.952, 1.957], [9.222, 3.901, 2.432]]}}, "structure_relaxed_by_dft": {"cubic_cell_side_angstrom": 10.583, "positions_angstrom": {"O": [[2.756, 3.966, 5.712], [1.435, 9.021, 4.743], [2.172, 10.574, 2.53], [1.623, 2.466, 3.868], [8.303, 10.023, 7.213], [3.637, 0.759, 4.831], [9.211, 2.212, 1.582], [8.349, 9.214, 4.763], [2.108, 3.654, 0.756], [10.063, 8.175, 6.696], [4.823, 6.893, 2.055], [5.304, 5.592, 4.348], [7.512, 6.701, 5.61], [0.796, 5.736, 8.869], [7.176, 4.194, 6.261], [8.255, 4.453, 4.089], [1.955, 7.666, 7.267], [9.217, 6.449, 9.954], [9.242, 5.398, 7.442], [10.567, 6.009, 5.159], [6.343, 0.21, 4.9], [8.046, 3.646, 8.997], [8.622, 8.208, 0.99], [4.833, 8.266, 8.843], [6.302, 1.826, 0.773], [6.962, 9.467, 10.018], [4.636, 8.124, 4.24], [8.622, 5.652, 1.742], [7.072, 1.613, 6.836], [4.488, 6.19, 6.754], [0.663, 8.685, 0.961], [0.312, 4.397, 2.948], [9.993, 10.34, 2.786], [1.72, 10.455, 7.384], [2.71, 4.892, 2.949], [2.35, 6.346, 4.935], [2.363, 7.733, 2.661], [6.936, 7.892, 2.92], [5.111, 9.622, 1.871], [7.675, 10.5, 2.04], [10.065, 7.753, 3.007], [6.332, 6.303, 10.483], [4.197, 2.281, 2.217], [4.446, 10.512, 7.213], [2.402, 9.669, 9.851], [6.365, 3.949, 2.429], [8.599, 1.55, 4.033], [5.388, 2.744, 4.719], [0.444, 0.707, 0.132], [5.551, 4.676, 8.5], [6.129, 8.601, 6.53], [2.218, 1.737, 9.193], [2.798, 4.087, 8.336], [10.065, 0.483, 5.774], [10.459, 3.625, 5.582], [4.918, 0.248, 9.663], [0.969, 5.856, 0.923], [4.885, 2.672, 7.243], [4.93, 4.074, 0.371], [10.241, 1.339, 8.344], [3.614, 5.968, 9.849], [10.47, 9.237, 9.121], [7.67, 7.743, 8.273], [0.231, 3.447, 9.681]], "Si": [[5.369, 8.293, 2.749], [0.843, 9.742, 10.349], [5.124, 5.299, 9.932], [1.497, 4.623, 1.875], [8.866, 0.968, 2.496], [5.428, 3.001, 1.464], [0.609, 1.862, 9.555]], "Ti": [[1.12, 9.141, 2.776], [6.398, 4.147, 4.384], [5.651, 7.071, 5.634], [3.435, 6.56, 3.39], [10.396, 10.388, 7.414], [1.384, 4.566, 4.69], [2.963, 1.455, 3.271], [6.758, 3.279, 7.734], [1.98, 4.769, 9.794], [3.18, 0.289, 8.746], [9.503, 4.779, 9.055], [9.891, 6.833, 1.309], [8.57, 8.892, 2.9], [8.025, 0.458, 5.61], [7.646, 7.612, 10.014], [3.96, 4.267, 7.041], [5.229, 1.254, 5.839], [1.071, 7.512, 5.717], [9.143, 4.914, 5.644], [5.864, 9.467, 8.298], [6.05, 0.022, 0.605], [8.195, 8.226, 6.44]], "Zn": [[0.176, 7.459, 8.469], [3.465, 7.122, 8.231], [2.757, 9.987, 5.844], [10.555, 1.901, 4.641], [6.657, 5.926, 1.944], [9.027, 3.869, 2.4]]}}, "run_times": ["melt and quench on the learned potential PET-MAD-S 1.6 (with VASP's single points, to correct its pressure), 6 runs (99 to 101 atoms): 4,940 to 5,832 s each on 4 vCPUs (Intel Xeon).", "r²SCAN+rVV10 relaxation in VASP, 6 runs (99 to 101 atoms): 604 to 15,260 s each on 16 vCPUs (AMD EPYC, Intel Xeon).", "r²SCAN response to a field in VASP, 4 runs (99 to 101 atoms): 1,493 to 2,033 s each on 16 vCPUs (AMD EPYC).", "r²SCAN+rVV10 force constants in VASP, 4 runs (99 to 101 atoms): 1,186 to 1,708 s each on 16 vCPUs (AMD EPYC, Intel Xeon).", "r²SCAN+rVV10 elastic constants in VASP, 6 runs (99 to 101 atoms): 1,830 to 5,934 s each on 16 vCPUs (AMD EPYC, Intel Xeon).", "HSE06 levels in VASP, 4 runs (99 to 101 atoms): 173 to 370 s each on 16 vCPUs (AMD EPYC, Intel Xeon).", "r²SCAN optical spectrum in VASP, 4 runs (99 to 101 atoms): 636 to 933 s each on 16 vCPUs (AMD EPYC)."]}